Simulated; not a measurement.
{"formula": "Sr2Au2SbAs", "space_group": "P-6m2", "property": "electron–phonon coupling and superconductivity", "method": {"name": "An attempt at harmonic phonons and their coupling to the electrons by linear response in r²SCAN, without spin–orbit coupling, and then at the isotropic Eliashberg equations, with an assumed μ* of 0.13, the conventional value (arXiv:cond-mat/9604124), which we take at the phonons' root mean square energy", "program": "dft"}, "notes": ["Spin–orbit coupling is left out, which may matter with Au.", "The second relaxation and the linear response have no dispersion forces."], "caution": "Some of these results are doubtful; see the notes after them.", "values": {"electron_phonon_coupling_lambda": null, "superconducting_temperature_K": null}, "structure": {"cell": {"a": 4.594, "c": 8.553}, "sites": [["Sr", "2g", 0, 0, 0.2403], ["Au", "1c", "1/3", "2/3", 0], ["Au", "1f", "2/3", "1/3", 0.5], ["Sb", "1d", "1/3", "2/3", 0.5], ["As", "1e", "2/3", "1/3", 0]], "relaxed_in": "r²SCAN+rVV10", "starting_structure": "a calculated one from the Open Quantum Materials Database"}, "ground_state": {"method": "r²SCAN+rVV10", "program": "dft", "energy_above_hull_meV_per_atom": 18, "magnetic_order": "none"}, "notes_on_the_results": {"notes": ["No value is given. It is a semimetal or a poor metal, with a plasma energy of 1.5 eV in r²SCAN, whose few carriers depend too much on the functional and the mesh.", "The run's numbers follow all the same. They may be far off.", "The DFT code relaxed the crystal again in r²SCAN, where its volume is 2.0% larger. Linear response gave its harmonic phonons and their coupling to the electrons, on a mesh that stands for a supercell 14 Å wide. The electrons' smearing of 0.4 eV, with which the phonons were calculated, can hide a weak charge-density wave. For the sums over the Fermi surface, the phonons and their coupling were interpolated onto a much denser mesh.", "Coupling: λ = 0.07, with 0.06 states per eV per atom at r²SCAN's Fermi level. The phonons that couple have a logarithmic mean of 11.0 meV and a root mean square of 14.7 meV, so λ⟨ω²⟩ = 16 meV². That product goes inversely as the mass of the atoms that move, so it weighs light atoms most, and compares the strength of scattering only between crystals of like masses. The highest phonon is 24.3 meV.", "Phonons under 15.8 meV give half of λ. By wavevector, the 3% of the zone that couples most strongly gives half. The three lowest of the 18 branches give 14%. By the atoms that move, Sr gives 0.02, Au gives 0.02, Sb gives 0.01 and As gives 0.01.", "Transition: the isotropic Eliashberg equations give none down to 0.1 K with an assumed repulsion of μ* = 0.13, or even 0.10.", "The coupling makes the electrons 1 + λ = 1.07 times as heavy, and with that their heat capacity over the temperature is γ = 0.94 mJ/(mol K²) per formula unit. The bands alone give a plasma energy of E = 1.5 eV and a Fermi speed of v = 0.60 × 10⁶ m/s, in the mean over directions. With no isotropic transition, no gap, penetration depth or coherence length is given.", "With an eighth of the points on the mesh for the Fermi surface, λ comes out 13% lower. That is usually mostly the coarser mesh's own error, and no error bar. The density of states on the mesh for the Fermi surface is 26% below the converged one, so λ is probably about as much too low. The figure that is given for the states at the Fermi level is the converged one, and not the mesh's. The phonons' own mesh wasn't refined. At q = (0.5, 0, 0) and q = (0.5, 0, 0.5) in the reciprocal axes of the cell that is given, where a distortion would double the primitive cell, the phonons are merely interpolated, so an instability there could be missed."], "on_the_method": {"known_error": "In our tests on 39 superconductors it gave 0.3 to 5.5 times the measured transition temperature, and typically 1.3 times, on 20 its λ was typically 1.5 times the value inferred from experiment, and a few metals that hardly superconduct, or don't, got transitions of up to 12 K. Those runs had passed the checks that this one failed."}}, "run_times": {"this_property": ["r²SCAN single point, 2 runs (6 atoms): 8 s (75 k-points) and 22 s (726 k-points) on 4 vCPUs (Intel Xeon).", "r²SCAN relaxation (6 atoms, 320 k-points, 5 steps): 28 s on 4 vCPUs (Intel Xeon).", "r²SCAN DFPT electron–phonon coupling with its ground state, Boltzmann resistivity and Eliashberg equations (6 atoms, 144 k-points, 18-point q-mesh, 3,888-point fine k- and q-mesh): 38 min on 16 vCPUs (Intel Xeon).", "Together these used 10 vCPU-hours."]}}